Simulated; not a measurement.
{"formula": "Cu2CdGeS4", "space_group": "Pmn2_1", "property": "core-level shift in X-ray photoemission", "of": {"line": "Ge 3d", "reference": "germanium, in space group 227"}, "method": {"name": "r²SCAN without spin–orbit coupling, with a core electron taken out of one atom in a supercell of 32 atoms, and the valence electrons relaxed (ΔSCF). Our own script subtracts the reference crystal's result", "program": "VASP 6.6.1, with our DFT code and pydefect 0.10.1 for a charged supercell's images", "known_error": "In our tests on 31 lines of mostly covalent crystals with a gap and no oxygen or halogen, it missed the measured shifts by 0.3 eV on average, usually too high, and by about 0.9 in diamond, AlN and ZnS, while in ionic oxides most shifts were about 1 eV too high."}, "notes": ["The hole leaves the supercell charged. The screening part includes a correction of +0.31 eV for its periodic images, with the electrons' permittivity of 7.4 to 8.1 that our DFT code gives in r²SCAN.", "Counted from the valence band's top, as the known error's measurements of such crystals are too, a shift tells as much of that top as of the atom's charge. Counted from the Fermi level, as most spectra are, the line would lie higher by up to that top's real distance from the conduction band. The top is r²SCAN's, whose error differs between kinds of state, so a small shift between two crystals with unlike tops may be the functional's.", "The reference is counted from its valence band's top, so the shift is higher than it would be from its Fermi level, by up to its gap. The reference's hole is corrected for its periodic images, and that is subtracted with it.", "A positive shift is a higher binding energy than the reference's. The initial-state part is from the level's depth in the ground state, and the screening part is positive where the hole is screened less well than in the reference. Satellites, vibrations and surfaces are left out.", "The level's depth is from the crystal's own cell, and the screening part from two runs of the supercell with the same settings, with the hole and without. There the hole's atom is a species of its own, and the others may have softer PAW files.", "The reference was calculated at its measured structure.", "The remaining notes are on the crystal's structure and ground state.", "r²SCAN puts Cu's and Ag's filled d levels too high, so such a compound's gap is typically 0.6 to 1.1 eV too narrow, and can close."], "structure": {"cell": {"a": 7.698, "b": 6.536, "c": 6.293}, "sites": [["Cu", "4b", 0.2494, 0.172, 0], ["Cd", "2a", 0, 0.3423, 0.498], ["Ge", "2a", 0, 0.6776, 0.9958], ["S", "2a", 0, 0.3451, 0.9027], ["S", "2a", 0, 0.7047, 0.3523], ["S", "4b", 0.2304, 0.8449, 0.863]], "relaxed_in": "r²SCAN", "starting_structure": "a measured one from the Crystallography Open Database"}, "values": {"binding_energy_from_the_valence_band_top_eV": 30.53, "binding_energy_shift_eV": 1.17, "initial_state_part_eV": 1.01, "screening_part_eV": 0.16, "counted_from": "the valence band's top", "reference_counted_from": "the valence band's top"}, "ground_state": {"method": "r²SCAN", "program": "our DFT code", "energy_above_hull_meV_per_atom": 0, "magnetic_order": "none"}, "run_times": {"this_property": ["Our DFT code, r²SCAN DFPT permittivity and Born charges with their ground state (16 atoms, 96 k-points, 504-point k-mesh for the density and further k-points of its own for the field's response): 11 min on 16 vCPUs (Intel Xeon).", "Our DFT code, r²SCAN DFPT permittivity and Born charges with their ground state (2 atoms, 9×9×9 k-mesh, 9×9×9 k-mesh for the density and further k-points of its own for the field's response): 6 s on 4 vCPUs (AMD EPYC).", "pydefect, image-charge correction, 2 runs: 2 to 3 s each on 4 vCPUs (AMD EPYC).", "Its runs, timed or not, include those on its reference."]}}